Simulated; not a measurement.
{"formula": "Ta7Mn6", "space_group": "R-3m", "property": "relaxed structure and formation energy", "method": {"name": "r²SCAN", "program": "dft", "known_error": "On magnetic metals in our tests, it missed measured formation enthalpies by 0.08 eV per atom and volumes by 2% on average. Its competing phases and elements may have used any of our builds. Put on one zero, their energies agreed within 0.13 meV per atom in nine of ten, but about one magnetic run in fifty ended in another state."}, "notes": ["A learned potential took the relaxation's first steps, and DFT finished it. No distortion of lower symmetry was looked for, except any that an order of spins or orbitals brings, so the crystal may be unstable against one.", "The values with spin–orbit coupling rest on a further run, with no atom moved and the spins started along c. All the others leave it out.", "The hull is built from a list of measured and predicted phases of these elements, in the same method. Most of those were relaxed by a learned potential and then loosely by DFT, which in a few left the potential's cell as it was.", "In our tests the cohesive energies of 22 transition metals missed by 0.4 eV per atom on average, and a compound carries its elements' errors in proportion.", "The states at the Fermi level are averaged over about 0.1 eV.", "A label such as Ta1 counts that element's sites, in the structure's order.", "The formation energy is relative to bcc Ta and antiferromagnetic δ-Mn (lower in r²SCAN than its usual form).", "Our list of phases has no other structure of this formula, so none was compared.", "r²SCAN can give a metal moments that are too large, or that the real one lacks, and can choose the wrong order."], "caution": "Some of these results are doubtful; see the notes after them.", "values": {"formation_energy_eV_per_atom": -0.075, "energy_above_hull_meV_per_atom": 47, "cohesive_energy_eV_per_atom": 5.85, "band_gap_eV": 0.0, "states_at_fermi_level_per_eV_per_atom": 0.82, "unenhanced_sommerfeld_coefficient_mJ_per_K2_per_mol_of_atoms": 1.94, "density_g_per_cm3": 13.27, "volume_Å3_per_atom": 15.37, "magnetic_order": "antiferromagnetic", "kind_of_order_is_decided_in_this_method": true, "net_moment_μB_per_formula_unit": 0.0, "formation_energy_with_spin_orbit_eV_per_atom": -0.083, "band_gap_with_spin_orbit_eV": 0.0, "states_at_fermi_level_with_spin_orbit_per_eV_per_atom": 0.82, "dimensions_of_bonding": 3, "is_polar": false, "nearest_neighbours_Å": {"Mn–Mn": 2.44, "Ta–Ta": 2.58, "Ta–Mn": 2.6}, "neighbours": {"Ta1": "6 Mn at 2.60 Å and 6 Ta at 2.93 Å [icosahedron]", "Ta2": "6 Mn (3 at 2.81 and 3 at 2.93 Å) and 9 Ta (3 at 2.89, 3 at 3.12 and 3 at 3.20 Å)", "Ta3": "7 Ta (1 at 2.81, 3 at 2.93 and 3 at 3.07 Å) and 9 Mn (6 at 2.98 and 3 at 3.01 Å)", "Ta4": "8 Ta at 2.58 to 3.20 Å and 6 Mn at 2.77 Å", "Mn": "4 Mn (2 at 2.44 and 2 at 2.56 Å) and 8 Ta at 2.60 to 3.01 Å [icosahedron]"}, "lowest_mixture_of_other_formulas": [{"formula": "TaMn", "space_group": "Pm-3m", "share_of_atoms": 0.923, "formation_energy_eV_per_atom": -0.131, "structure_is_by_analogy": true}, {"formula": "Ta", "space_group": "P-42_1m", "share_of_atoms": 0.077, "formation_energy_eV_per_atom": -0.01, "lies_below_the_elements_reference": true, "structure_is_from": "the Materials Project"}], "energy_above_that_mixture_meV_per_atom": 47}, "structure": {"cell": {"a": 4.998, "c": 27.702}, "sites": [["Ta", "3a", 0, 0, 0], ["Ta", "6c", 0, 0, 0.1632], ["Ta", "6c", 0, 0, 0.3522], ["Ta", "6c", 0, 0, 0.4535], ["Mn", "18h", 0.1626, 0.8374, 0.7438]], "relaxed_in": "r²SCAN", "before_relaxation": {"source": "a guess, made by putting other elements into another crystal's structure, and relaxing or resizing it with learned potentials", "space_group": "R-3m", "cell": {"a": 5.019, "c": 27.453}, "sites": [["Ta", "3a", 0, 0, 0], ["Ta", "6c", 0, 0, 0.1668], ["Ta", "6c", 0, 0, 0.3498], ["Ta", "6c", 0, 0, 0.4525], ["Mn", "18h", 0.1639, 0.8361, 0.7437]]}}, "notes_on_the_results": {"notes": ["The relaxed crystal is itself among the listed phases, one built by analogy with a form of Ta₇Fe₆.", "In its magnetic order, a distortion strains the crystal by up to 0.8% and shifts atoms by up to 0.04 Å, which is averaged out in the structure that is given."]}, "run_times": {"relaxation_and_ground_state": ["The learned potential PET-OMat, first guess at the structure, which DFT may not use (13 atoms): 9 s on 4 vCPUs (AMD EPYC).", "r²SCAN single point, 2 runs (13 atoms, spin-polarised): 30 s (50 k-points) and 72 s (256 k-points, light settings) on 4 vCPUs (Intel Xeon).", "r²SCAN single point (13 atoms, 242 k-points, spin-polarised, light settings): 19 s on 16 vCPUs (Intel Xeon).", "r²SCAN relaxation, 6 runs (spin-polarised): from 30 s (13 atoms, 242 k-points, 7 steps) to 3.4 min (26 atoms, 96 k-points, 7 steps) on 16 vCPUs, summing to 8.6 min.", "r²SCAN single point, 3 runs (13 atoms, 256 k-points, light settings): from 14 s to 53 s (spin-polarised) on 4 vCPUs (Intel Xeon), summing to 93 s.", "r²SCAN single point, 21 runs (spin-polarised): from 9 s (26 atoms, 121 k-points, light settings) to 2.1 min (26 atoms, 256 k-points) on 16 vCPUs, summing to 13 min.", "r²SCAN single point with band energies (26 atoms, 256 k-points, bands at 191 k-points, spin-polarised): 3.1 min on 16 vCPUs (Intel Xeon).", "r²SCAN single point with density of states (26 atoms, 50 k-points, 400-point k-mesh for the density of states, spin-polarised): 80 s on 16 vCPUs (Intel Xeon).", "r²SCAN+SOC single point with density of states (26 atoms, 50 k-points, 400-point k-mesh for the density of states): 4.0 min on 16 vCPUs (Intel Xeon).", "Together these used 8.2 vCPU-hours."]}}